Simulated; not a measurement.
{"formula": "Mn3Cm2Sb3O14", "space_group": "C2/m", "property": "orbital make-up of the electronic states", "method": {"name": "r²SCAN+U (U = 1.7 eV on Mn), with Löwdin's projections of the states", "program": "our DFT code", "known_error": "In our tests on eleven compounds of Cr to Ni, VASP's U, which acts on other orbitals than our DFT code's, gave the d states 1 to 9 points more of the valence edge, in one made the lowest empty state another band's, and moved the d states' centre up by up to 0.4 eV and the anion's p down by up to 0.6 in the five where those were compared, while another choice of orbitals often changes a share by 10 to 60% of itself."}, "notes": ["Our DFT code projects the states on free atoms' orbitals, made orthogonal by Löwdin's method, and our own script averages over energy, so counts and shares are approximate.", "A shell's centre is the mean energy of the middle 80% of its filled states, over all its element's atoms, and its marks are the means around their 10% and 90% points. Its count includes its share of the bonds, so a formally empty shell has one too.", "What a shell has below the lowest energy that is counted, as in the 2s bands of N, O and F, is left out, so its count can be short.", "Energies are from the valence-band top, and states are counted down to −12 eV, or −17 for Sb 5s. A shell may have gaps between its marks, so its centre is a mean and needn't be a level. Weight in a distant band can pull a mark far out, and the centre too.", "The U lowers the filled states of the shell that it acts on and raises the empty ones, so these figures depend on its size.", "In reality the 5f states of Cm are much changed by spin–orbit coupling and by correlation, which are left out, so their figures are only a rough guide.", "The shares of the highest filled and the lowest empty state are means over any states that are degenerate with them. Those within 0.3 eV can differ, since a flatter band nearby can outweigh that state.", "The rest of the states lies in shells that aren't named, such as most elements' outer s, or in no orbital, as between the atoms. Most metals' empty p shells aren't projected on, so their neighbours' counts and shares take in part of that weight.", "The d shell of Cm is wide enough to take in part of the neighbours' states, so its weight in the filled states can be too high.", "These states are calculated without spin–orbit coupling, which would split Sb 5p.", "The remaining notes are on the crystal's structure and ground state.", "Nearly all the compounds of Cm from which the hull is built are copies of like elements' compounds, so a missing competing phase is likelier than usual.", "In our tests on oxides, the gap in r²SCAN with a U missed measured ones by 0.5 eV on average, and was about as often too wide as too narrow.", "With spin–orbit coupling a gap in r²SCAN+U is usually too narrow, so it needn't be nearer the real one than the gap without.", "r²SCAN+U can choose the wrong magnetic order, or give one to a crystal that really has none."], "caution": "The crystal's structure or ground state is in some doubt; see the notes after the results.", "values": {"filled_shells": {"Mn 3d": {"electrons_per_atom": 5.1, "centre_eV": -3.16, "lower_mark_eV": -5.3, "upper_mark_eV": -1.1}, "Cm 6d": {"electrons_per_atom": 1.1, "centre_eV": -3.92, "lower_mark_eV": -6.1, "upper_mark_eV": -2.0}, "Cm 5f": {"electrons_per_atom": 7.1, "centre_eV": -1.36, "lower_mark_eV": -2.7, "upper_mark_eV": -0.7}, "Sb 5s": {"electrons_per_atom": 0.7, "centre_eV": -9.5, "lower_mark_eV": -10.6, "upper_mark_eV": -6.2}, "Sb 5p": {"electrons_per_atom": 1.1, "centre_eV": -6.23, "lower_mark_eV": -8.2, "upper_mark_eV": -3.8}, "O 2p": {"electrons_per_atom": 5.0, "centre_eV": -3.77, "lower_mark_eV": -6.8, "upper_mark_eV": -1.8}}, "shares_within_0.3_eV_of_the_valence_band_top_percent": {"O 2p": 45, "Cm 5f": 26, "Mn 3d": 24, "Cm 6d": 1, "the rest": 4}, "shares_within_0.3_eV_of_the_conduction_band_bottom_percent": {"Mn 3d": 52, "O 2p": 34, "Sb 5s": 2, "Sb 5p": 2, "Cm 6d": 1, "the rest": 8}, "shares_of_the_highest_filled_state_percent": {"O 2p": 47, "Mn 3d": 25, "Cm 5f": 23, "Sb 5p": 1, "the rest": 3}, "shares_of_the_lowest_empty_state_percent": {"Mn 3d": 52, "O 2p": 31, "Sb 5s": 4, "Sb 5p": 2, "Cm 6d": 1, "the rest": 9}, "other_spins_edge_below_the_valence_band_top_eV": 0.15, "other_spins_edge_above_the_conduction_band_bottom_eV": 0.48, "top_and_bottom_have_opposite_spins": false}, "structure": {"cell": {"a": 12.318, "b": 7.343, "c": 7.279, "beta": 124.25}, "sites": [["Mn", "2a", 0, 0, 0], ["Mn", "2b", 0, 0.5, 0], ["Mn", "2c", 0, 0, 0.5], ["Cm", "4f", 0.25, 0.25, 0.5], ["Sb", "2d", 0, 0.5, 0.5], ["Sb", "4e", 0.25, 0.25, 0], ["O", "4i", 0.1078, 0, 0.3598], ["O", "4i", 0.1759, 0, 0.9414], ["O", "4i", 0.4113, 0, 0.6481], ["O", "8j", 0.1221, 0.295, 0.6774], ["O", "8j", 0.1279, 0.3054, 0.0837]], "relaxed_in": "r²SCAN+U (U = 1.7 eV on Mn)", "starting_structure": "a guess, made by putting other elements into another crystal's structure, with its cell estimated from like compounds, by learned potentials and a fit to DFT's volumes"}, "ground_state": {"method": "r²SCAN+U", "program": "our DFT code", "energy_above_hull_meV_per_atom": 13, "magnetic_order": "ferrimagnetic"}, "notes_on_the_results": {"notes": ["The remaining notes are on the crystal's structure and ground state.", "The electrons with a U may settle in several states, and this is the lowest that a search found in this cell."]}, "run_times": {"this_property": ["Our DFT code, r²SCAN+U single point with density of states (22 atoms, 100 k-points, 900-point k-mesh for the density of states, spin-polarised): 3.6 min on 16 vCPUs (Intel Xeon)."]}}